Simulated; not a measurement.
{"formula": "Sn2P2S6", "space_group": "Pc", "property": "the gap in a hybrid whose exact exchange follows the crystal's screening at every distance", "method": {"name": "a range-separated dielectric-dependent hybrid, starting from the crystal as relaxed in r²SCAN", "program": "dft", "run_in": "DD-RSH-CAM with spin–orbit coupling", "in_general": "DD-RSH-CAM (Chen et al., 2018, Phys. Rev. Materials 2, 073803) has full exact exchange at short range, and at long range a share 1/ε∞, by r²SCAN. Elements beyond Ni bring spin–orbit coupling, except beside some lanthanides. Zero-point motion is omitted. On 37 semiconductors without O or Cu, at measured cells, its mean error was 0.16 eV, and plain HSE06's 0.22. Many oxides' gaps are 0.5 to 1 eV too wide. The DFT code gives the permittivity, the screening and the levels. Our own scripts fit the range, and find the band edges, taking levels between the k-mesh's points from a like hybrid of shorter range."}, "notes": ["The DFT code calculated the crystal as relaxed in r²SCAN, with no atom moved, and made its orbitals self-consistent in the dielectric-dependent hybrid DD-RSH-CAM. Here its share of exact exchange falls from 100% at short range to 15.4% at long range, and the rest is PBE's. The share is half way down when two electrons are 0.39 Å apart."], "structure": {"cell": {"a": 6.601, "b": 7.577, "c": 11.885, "beta": 123.88}, "sites": [["Sn", "2a", 0, 0.1042, 0], ["Sn", "2a", 0.4599, 0.3623, 0.5175], ["P", "2a", 0.08, 0.3628, 0.6414], ["P", "2a", 0.3289, 0.1435, 0.7708], ["S", "2a", 0.101, 0.0527, 0.2494], ["S", "2a", 0.3121, 0.4507, 0.1524], ["S", "2a", 0.4889, 0.0681, 0.6723], ["S", "2a", 0.5569, 0.2309, 0.9612], ["S", "2a", 0.8575, 0.2513, 0.4562], ["S", "2a", 0.905, 0.4525, 0.726]], "relaxed_in": "r²SCAN", "starting_structure": "a measured one from the Crystallography Open Database"}, "values": {"band_gap_by_DD-RSH-CAM_in_eV": 3.07, "excess_of_the_least_direct_gap_over_the_band_gap_by_DD-RSH-CAM_in_eV": 0.12, "electronic_permittivity_by_r²SCAN": 6.51, "inverse_range_of_the_screening_in_Å⁻¹": 1.21}, "notes_on_the_results": {"notes": ["The share at long range is the inverse of the electronic permittivity, which by perturbation theory in r²SCAN is 6.51, the mean of the principal values 6.19, 6.29 and 7.05.", "The inverse range, μ = 1.21 Å⁻¹, is fitted to the screening, as calculated at 2060 wavevectors in the random-phase approximation on r²SCAN's bands.", "Band gap in DD-RSH-CAM, with spin–orbit coupling: 3.07 eV, indirect, from a point near k = (0.16, 0.32, −0.21) to a point near k = (0.5, 0.21, −1). The least direct gap is 3.19 eV, at the zone-boundary point k = (0.5, 0, −1). Without the coupling the band gap is 3.11 eV. The change that the coupling makes was found on a coarser k-mesh. Here k is in the reciprocal axes of the conventional cell."]}, "run_times": {"this_calculation": ["r²SCAN DFPT permittivity and Born charges with their ground state (20 atoms, 36 k-points, further k-points of its own for the field's response): 62 s on 16 vCPUs (AMD EPYC).", "RPA@r²SCAN dielectric matrix at one q-point with its ground state (20 atoms, 2 k-points, 2,059 empty bands, 150 eV screening cutoff): 2.8 min on 16 vCPUs (Intel Xeon).", "DD-RSH-CAM single point (20 atoms, 24 k-points): 4.0 min on 32 vCPUs (Intel Xeon).", "DD-RSH-CAM single point (20 atoms, 8 k-points): 65 s on 16 vCPUs (AMD EPYC).", "DD-RSH-CAM's screened stand-in single point with band energies (20 atoms, 24 k-points, bands at 9 k-points): 4.7 min on 32 vCPUs (Intel Xeon).", "DD-RSH-CAM's screened stand-in single point with band energies (20 atoms, 8 k-points, bands at 9 k-points): 2.1 min on 16 vCPUs (AMD EPYC).", "r²SCAN+SOC single point with band energies (20 atoms, 12 k-points, with a search for the band edges over many further k-points): 25 s on 16 vCPUs (AMD EPYC).", "DD-RSH-CAM+SOC single point (20 atoms, 8 k-points): 8.3 min on 16 vCPUs (AMD EPYC).", "DD-RSH-CAM's screened stand-in+SOC single point with band energies (20 atoms, 8 k-points, bands at 4 k-points): 6.7 min on 32 vCPUs (Intel Xeon).", "Together these used 12 vCPU-hours."]}}